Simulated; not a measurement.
{"defect": "a vacancy of O", "passivant": "S", "place": "2.4 Å into the amorphous In₂O₃ from interface 1, amorphous In₂O₃ under amorphous HfO₂", "stack": "amorphous HfO₂ on amorphous In₂O₃", "series": ["the passivants of one O vacancy (at O130, a vacancy of O) in a stack of amorphous HfO₂ on amorphous In₂O₃, by the passivant", "S at the O vacancy of amorphous In₂O₃ in a stack of amorphous HfO₂ on amorphous In₂O₃, by its depth at interface 1, amorphous In₂O₃ under amorphous HfO₂"], "model": "The clean cell has 250 atoms and is 11.0 × 11.0 Å in the plane. It repeats 14 Å of amorphous In₂O₃ and 12 Å of amorphous HfO₂, with no vacuum. The periodic stack has 14 Å of amorphous In₂O₃ and 12 Å of amorphous HfO₂, with two abrupt interfaces and no hydrogen. Both glasses were melted and quenched together, with walls to keep their cations from mixing, on the learned potential NEP89, and then annealed on the learned potential PET-MAD, while a restraint kept the layers from polarising along the normal. This one was chosen from 8 that r²SCAN relaxed, by their energies, gaps, built-in fields and odd coordinations. r²SCAN aged it by keeping whichever of 420 local disturbances lowered it without ordering the glass further, and relaxed its atoms and its period at a fixed area. It is one model of many possible local structures.", "method": "Plane-wave PAW DFT in our DFT code, with waves that fade out about a cutoff of 510 eV and end at 561, the one k-point (¼, ¼, ¼) and 0.01 eV of Gaussian smearing. The meta-GGA r²SCAN and the screened hybrid HSE06 each relaxed all the atoms, at a fixed lattice. The learned potential PET-MAD, which knows no charge, relaxed 52 starts of the bare defect and 40 with the passivant, and proposed their forms. Rough neutral single points, and then the relaxed states' orbitals, suggested which charges could be stable with the Fermi level between about -0.2 and 2.3 eV on HSE06's scale below. No charge past ±4 was tried, nor past ±2 in a cell that differs from the clean one only by an O atom or an added H. This case is an exception, as its search went on to +6. r²SCAN relaxed the likeliest forms, and any that were built by rule, with the charge +2 or 0 when bare and +6, +5, +4, +3, +2, +1 or 0 with the passivant. In each charge that the bare defect or the passivated one held, it also relaxed any new form among the lowest two that another learned potential found from those forms and 32 or more distortions. For the bare and the passivated defect that search had two rounds, whose starts and forms are counted together, repeats included. The second had more and other distortions, and handed up to twice as many forms to r²SCAN. In the end, in the model of the images, one Gaussian and its dipole were replaced, unless that gave a lower energy, by three Gaussian charges of either sign, at the defect's centre and 4 Å above and below it, which add up to its own and are fitted to the far atoms' potential. The forms were then ranked again. HSE06 relaxed the lowest of them, and further starts. Each charge's lowest state was then solved again with a free spin and a search for lower electronic states. A charge counts only if it stays at the defect, and its periodic images are removed by this study's own solution of Komsa and Pasquarello's model for layered dielectrics. The single points are only of the charges that HSE06 holds. So small a cell can't show a shallow level. A layer's band edges are calculated apart, in the same functional on a k-mesh, and lined up by the potential at its inner atoms. They are the bulk material's, and lack a thin layer's confinement, though a monolayer's are those of the lone sheet. A crystal's have r²SCAN's shift from spin–orbit coupling, which nothing else has, and a glass's lie in the tails of its bands. No energy has vibrations or temperature.", "known_errors": "Against 10 measured activation energies of H₂'s reaction with dangling bonds and of the H's loss, with zero-point terms, HSE06 was 0.35 eV off on average (16% of their size). That missed our marks, but beat predicting no change between like cases. The others' mean misses were: HISS 0.36 eV (17%), r²SCAN 0.39 eV (18%). At the Si and Ge of a channel, its barriers counted from H₂ in the gas were on average 0.33 eV too low (21%), and its energies to free an H atom 0.48 eV too high (18%). Some of the measured barriers count from H₂ dissolved in the oxide, which could move that first error by 0.1 eV (6%) either way. Those are all in Si, SiGe, SiC or SiO₂, and no other material's, passivant's or step's energy was checked. r²SCAN's anharmonic X–H stretches were on average 2.6% from 12 measured ones, some of them on free surfaces. That failed our check, as it did no better between like cases than predicting no change. Against 10 measured levels of dangling bonds at Si and SiC under SiO₂, HSE06 was 0.58 eV off on average (28% of the gap). That failed our check, as it did no better between like cases than predicting no change. On Si its +1/0 levels were on average 0.31 eV too low (28%), and its 0/−1 levels 0.13 eV too high (12%). Against 46 measured levels of main-group defects in bulk crystals, placed in the middle of such stacks' channels, HSE06 gave a value for 43, and was 0.13 eV off on average (7% of the gap). That missed our marks, but beat predicting no change between like cases. Against 24 measured levels of transition metals placed likewise, HSE06 was 0.18 eV off on average (13% of the gap). That passed our check. Against 9 measured levels in insulators, which are less surely assigned, HSE06 gave a value for 7, and was 0.54 eV off on average (8% of the insulator's calculated gap), mostly too low. That missed our marks, but beat predicting no change between like cases. Against 36 measured valence offsets at insulators, HSE06 was 0.73 eV off on average (36% of their size), mostly too low. That missed our marks, but beat predicting no change between like cases. HSE06's isotropic hyperfine couplings were a median of 22% from 9 measured ones. That missed our marks, but beat predicting no change between like cases. A 4×4 k-mesh moved r²SCAN's formation energies of seven defects by up to 0.03 eV (about 1%) in a stack on Si that is 12 Å wide, and a Si vacancy's by 0.18 eV (about 5%) in one of 11 Å. The search for forms had one round unless the method says two, and it can miss a lower one, above all in a glass. After one round, a harder search put some charge over 0.1 eV lower in r²SCAN in 18 of 70 random defects, by 0.55 eV on average (19% of those formation energies) and up to 1.3. After two, a third round did so in 8 of 50 others, by 0.47 eV on average (23% of those formation energies) and up to 1.0. A state with fewer than two unpaired electrons had our DFT code's light search for lower electronic states, and its standard one lowered none of 180 such states. In 139 defects, VASP's r²SCAN levels on the same structures differed by 0.02 eV on average (0.8% of the first layer's HSE06 gap). In 69 cases, VASP's r²SCAN binding energy on the same structures differed by 0.03 eV on average (0.5%).", "notes": ["In HSE06's charge +5 the passivant has left the vacancy's neighbours, and bonds only to O112 and O87. That charge's energies and levels are those of the open vacancy with the passivant beside it.", "Bare: No vacancy was annealed. An ionic glass can close up around an ionised one, so charge +2 may reach lower forms, which would raise its levels. In two bulk cells of amorphous IGZO, anneals gained 0.5 to 0.9 eV, though much of that may have been the glass's own ageing.", "Bare: None of the other charges that were tried gave HSE06 a deep level in that range. This cell can't show a shallow level.", "With the passivant: In r²SCAN charge +6 lies 2.74 eV lower, by its relaxation alone, once the defect has moved to a site nearby, which isn't counted here.", "With the passivant: In HSE06 these atoms have left their sites in the clean stack, by up to 2.7 Å: in charge +6 and +5, In29 and In44; in charge +4 and +3, S251, In29 and In44; in charge +2, S251, In44 and O112; in charge +1 and 0, S251 and O220. The energies and levels of such a charge include that rearrangement.", "With the passivant: In charge +6 the atoms ended in different forms in HSE06 and r²SCAN, so part of their difference is one of structure.", "With the passivant: In HSE06's charge +6, +5, +4 and +2 the stack has rebonded well beyond the defect, and an atom over 5 Å away has moved by over 1 Å. Its energy and levels include that rearrangement.", "With the passivant: A level within about 1 eV of an edge of amorphous In₂O₃ may be that of a carrier which the glass traps by itself, beside the defect.", "With the passivant: In charge +1 it lies 3.5 Å into the amorphous In₂O₃ from interface 1, amorphous In₂O₃ under amorphous HfO₂.", "With the passivant: In charge 0 it lies 3.5 Å into the amorphous In₂O₃ from interface 1, amorphous In₂O₃ under amorphous HfO₂.", "With the passivant: At a level outside the gap of amorphous In₂O₃, one of the two charges would in time give its carrier to those bands. It stays at the defect here, since this thin cell's gap is wider or its own atoms hold it."], "conventions": "Edges, levels and orbitals count from each functional's own valence edge of amorphous In₂O₃, where that layer comes nearest to the bare defect. A built-in field makes that edge vary with depth, which moves any energy that changes the charge. A binding energy is what it takes to remove the passivant, and a reaction energy is negative where passivation gives energy off. A solid element has its r²SCAN structure, a dense k-mesh, and no spin unless it's Cr, Mn, Fe, Co or Ni. An energy at an edge or at mid-gap has the Fermi level there in amorphous In₂O₃, and each defect in its lowest held charge. Atoms keep their numbers in the clean stack, added ones follow those, and z runs across the layers. Each near atom is at its periodic image nearest the defect, so a bond may cross the cell's edge. An IAO charge is an atom's charge in our DFT code's intrinsic atomic orbitals.", "band_edges_eV": {"HSE06": {"amorphous In₂O₃": {"valence": 0.0, "conduction": 2.04}, "amorphous HfO₂": {"valence": -0.26, "conduction": 5.3}}, "HISS": {"amorphous In₂O₃": {"valence": 0.0, "conduction": 2.96}, "amorphous HfO₂": {"valence": -0.28, "conduction": 6.07}}, "TASK": {"amorphous In₂O₃": {"valence": 0.0, "conduction": 2.02}, "amorphous HfO₂": {"valence": -0.26, "conduction": 5.06}}, "r²SCAN": {"amorphous In₂O₃": {"valence": 0.0, "conduction": 1.12}, "amorphous HfO₂": {"valence": -0.25, "conduction": 4.19}}}, "binding_energy_eV": {"against a free S atom": {"at the valence edge": {"HSE06": 9.69, "HISS": 11.85, "r²SCAN": 6.35}, "at mid-gap": {"HSE06": 5.62, "HISS": 5.93, "r²SCAN": 4.1}, "at the conduction edge": {"HISS": 2.77}}}, "reaction_energy_at_mid-gap_eV": {"from H₂S, giving off H₂": {"HSE06": -2.35, "HISS": -2.74, "r²SCAN": -0.87}}, "effect on the gap of amorphous In₂O₃": {"bare, it has the charge +2 across the gap, as a fixed charge or an ionised donor; with the passivant, it has a deep level in the gap, though the search didn't reach charge +8, which may be lower": ["HSE06", "HISS", "TASK", "r²SCAN"]}, "lowest_held_charges_as_the_Fermi_level_rises_through_that_gap": {"bare": {"HSE06": ["+2"], "HISS": ["+2"], "TASK": ["+2"], "r²SCAN": ["+2"]}, "passivated": {"HSE06": ["+6", "+4"], "HISS": ["+6", "+4", "0"], "TASK": ["+6", "+4", "0"], "r²SCAN": ["+6", "+4"]}}, "charge_transition_levels_eV": {"bare": "No deep level was found.", "passivated": {"+6/+4": {"HSE06": 1.8, "HISS": 2.38, "TASK": 0.85, "r²SCAN": 0.87}, "+5/+4, which are never the lowest together in HSE06": {"HSE06": 1.12, "HISS": 1.56, "TASK": 0.54, "r²SCAN": 0.41}, "+1/0, which are never the lowest together in HSE06": {"HSE06": 0.96, "TASK": 0.31, "r²SCAN": 0.37}}}, "agreement_of_the_functionals": {"spread_of_the_binding_energy_at_mid-gap": "1.83 eV, or 33% of HSE06's binding energy", "all_give_the_reaction_with_the_elements_one_sign": true}, "bare_at_mid-gap_in_HSE06": [{"charge": "+2", "net_spin_moment_mu_B": 0, "atoms": [{"atom": "In44", "bonds_angstrom": {"O104": 2.01, "O96": 2.085, "O112": 2.098, "O111": 2.228, "O239": 2.258}, "iao_charge": 1.21, "iao_charge_in_the_clean_stack": 1.23}, {"atom": "In21", "bonds_angstrom": {"O225": 2.057, "O104": 2.101, "O220": 2.126, "O89": 2.137, "O113": 2.197}, "iao_charge": 1.2, "iao_charge_in_the_clean_stack": 1.2}, {"atom": "In12", "bonds_angstrom": {"O107": 2.051, "O111": 2.077, "O61": 2.127, "O87": 2.19, "O220": 2.214}, "iao_charge": 1.2, "iao_charge_in_the_clean_stack": 1.23}, {"atom": "In29", "bonds_angstrom": {"O102": 2.065, "O112": 2.068, "O250": 2.07, "O87": 2.224, "O116": 2.453}, "iao_charge": 1.22, "iao_charge_in_the_clean_stack": 1.25}, {"atom": "In2", "bonds_angstrom": {"O223": 2.08, "O67": 2.105, "O54": 2.129, "O216": 2.273, "O122": 2.297, "O73": 2.343}, "iao_charge": 1.26, "iao_charge_in_the_clean_stack": 1.25}, {"atom": "O79", "bonds_angstrom": {"In8": 2.082, "In4": 2.127, "In48": 2.134}, "bond_angles_degrees": [106.8, 106.8, 120.4], "iao_charge": -0.81, "iao_charge_in_the_clean_stack": -0.79}, {"atom": "In8", "bonds_angstrom": {"O57": 2.068, "O79": 2.082, "O96": 2.135, "O115": 2.171, "O239": 2.287}, "iao_charge": 1.21, "iao_charge_in_the_clean_stack": 1.21}, {"atom": "O112", "bonds_angstrom": {"In29": 2.068, "In44": 2.098, "In18": 2.103}, "bond_angles_degrees": [97.4, 127.1, 133.2], "iao_charge": -0.82, "iao_charge_in_the_clean_stack": -0.81}], "distances_across_the_defect_angstrom": {"In44–In21": 3.38, "In44–In12": 3.62, "In12–In29": 3.63, "In44–In29": 3.73, "In21–In12": 3.8, "In21–In29": 4.47}, "new_bonds_angstrom": {"In2–O216": 2.27, "In13–O174": 2.28, "In29–O116": 2.45, "In44–O111": 2.23, "In51–O61": 2.25, "Hf139–O220": 2.56, "Hf139–O250": 2.35}, "broken_bonds_angstrom": {"In2–O79": 3.0, "In8–O112": 2.74, "In13–O90": 2.83, "In23–O96": 2.66, "In24–O61": 3.47, "In34–O86": 2.75, "In39–O109": 2.87, "In51–O111": 3.2, "O129–Hf131": 3.12, "Hf139–O224": 3.34, "Hf166–O197": 3.06, "Hf169–O183": 3.26}, "largest_move_of_a_host_atom_angstrom": {"within 5 Å": 1.09, "beyond": 0.54}, "included_correction_for_periodic_images_eV": 0.31}], "passivated_in_HSE06": [{"charge": "+6", "net_spin_moment_mu_B": 0, "atoms": [{"atom": "S251", "bonds_angstrom": {"O112": 1.487, "O250": 1.534, "O87": 1.538}, "bond_angles_degrees": [103.0, 105.6, 108.7], "iao_charge": 1.77}, {"atom": "In2", "bonds_angstrom": {"O223": 2.084, "O54": 2.09, "O67": 2.091, "O122": 2.261, "O73": 2.379, "O216": 2.473}, "iao_charge": 1.27, "iao_charge_in_the_clean_stack": 1.25}, {"atom": "O79", "bonds_angstrom": {"In48": 2.13, "In8": 2.159, "In4": 2.199}, "bond_angles_degrees": [100.5, 109.5, 124.1], "iao_charge": -0.8, "iao_charge_in_the_clean_stack": -0.79}, {"atom": "In15", "bonds_angstrom": {"O64": 2.073, "O127": 2.085, "O96": 2.096, "O88": 2.115}, "bond_angles_degrees": [87.5, 96.0, 97.9, 98.0, 104.5, 156.3], "iao_charge": 1.24, "iao_charge_in_the_clean_stack": 1.22}, {"atom": "O87", "bonds_angstrom": {"S251": 1.538, "In12": 2.305}, "bond_angles_degrees": [103.5], "iao_charge": -0.81, "iao_charge_in_the_clean_stack": -0.82}, {"atom": "In20", "bonds_angstrom": {"O97": 2.023, "O233": 2.042, "O104": 2.082, "O70": 2.101}, "bond_angles_degrees": [98.4, 99.3, 101.0, 112.7, 123.2, 123.7], "iao_charge": 1.25, "iao_charge_in_the_clean_stack": 1.24}, {"atom": "O117", "bonds_angstrom": {"In44": 2.127, "In39": 2.229, "In45": 2.273, "In23": 2.287}, "bond_angles_degrees": [92.1, 92.2, 114.6, 114.9, 118.1, 118.6], "iao_charge": -0.79, "iao_charge_in_the_clean_stack": -0.82}, {"atom": "In23", "bonds_angstrom": {"O109": 2.041, "O73": 2.069, "O127": 2.111, "O78": 2.161, "O117": 2.287}, "iao_charge": 1.25, "iao_charge_in_the_clean_stack": 1.23}], "new_bonds_angstrom": {"In2–O216": 2.47, "In11–O83": 2.19, "In23–O78": 2.16, "In29–O107": 2.31, "In29–O174": 2.16, "In29–O197": 2.09, "In29–O201": 2.35, "In44–O111": 2.12, "In44–O117": 2.13, "O59–Hf141": 2.13, "O87–S251": 1.54, "O112–S251": 1.49, "Hf149–O219": 2.38, "O250–S251": 1.53}, "broken_bonds_angstrom": {"In2–O79": 2.69, "In15–O87": 2.73, "In20–O117": 3.16, "In23–O96": 3.24, "In23–O111": 3.21, "In24–O174": 2.62, "In29–O87": 2.87, "In29–O112": 3.92, "In32–O83": 2.79, "In39–O109": 2.94, "In44–O112": 3.64, "In44–O239": 3.87, "In47–O87": 2.89, "Hf141–O250": 4.08, "Hf147–O201": 2.93, "Hf149–O224": 2.85, "Hf166–O197": 3.38}, "largest_move_of_a_host_atom_angstrom": {"within 5 Å": 2.1, "beyond": 1.12}, "included_correction_for_periodic_images_eV": 2.0, "near_atoms_angstrom": {"O220": [0.12, -0.01, 0.6], "In3": [-1.59, 1.15, 1.06], "In12": [1.92, 1.09, 0.55], "In21": [-0.18, -2.03, 1.31], "O111": [2.16, 0.49, -1.46], "In44": [1.54, -1.53, -1.61], "O104": [0.33, -2.77, -0.61], "O226": [-2.05, 0.34, -1.99], "O237": [-0.54, 1.79, 2.7], "O120": [-3.19, -0.2, 0.82], "O225": [-2.15, -2.63, 0.84], "O217": [-2.38, 2.59, -0.17], "In46": [-3.17, -1.31, -0.98], "S251": [2.91, -1.73, 1.18], "O87": [3.63, -0.43, 0.77], "O107": [2.35, 1.35, 2.62], "O117": [0.64, -1.64, -3.53], "In39": [-1.34, -0.63, -3.69], "In51": [1.92, 2.2, -2.78], "O97": [-2.19, -2.35, -2.49], "O250": [2.77, -1.59, 2.7], "In20": [-0.94, -3.83, -1.89], "O109": [1.03, 1.02, -4.24], "O96": [3.53, -2.05, -1.91], "O112": [3.86, -2.83, 0.88], "In15": [4.58, -0.24, -1.78], "In23": [2.37, -0.5, -4.5], "O64": [-4.6, -0.91, -2.52], "O127": [3.92, 0.6, -3.57], "O88": [-5.36, 1.32, -0.83], "O233": [0.46, -4.7, -3.09], "O70": [-2.38, -5.19, -1.2], "In45": [1.03, -3.48, -4.8], "In48": [-4.01, -2.57, -3.72], "In8": [4.73, -3.77, -1.32], "O73": [2.61, -2.3, -5.49], "In4": [-3.5, 5.21, -3.08], "O223": [2.91, -4.75, -4.43], "O78": [3.51, 0.14, -6.22], "O79": [-5.1, -4.28, -3.06], "O67": [5.42, -1.88, -4.98], "In2": [4.5, -3.73, -5.3], "O122": [-4.3, -3.92, -5.77], "O216": [4.61, -2.78, -7.58], "O54": [4.5, -5.42, -6.52]}}, {"charge": "+5", "net_spin_moment_mu_B": 1, "atoms": [{"atom": "S251", "bonds_angstrom": {"O112": 1.495, "O87": 1.508}, "bond_angles_degrees": [110.8], "iao_charge": 1.31}, {"atom": "In11", "bonds_angstrom": {"O239": 2.014, "O223": 2.022, "O83": 2.105, "O233": 2.151, "O121": 2.258}, "iao_charge": 1.2, "iao_charge_in_the_clean_stack": 1.2}, {"atom": "O128", "bonds_angstrom": {"In30": 2.139, "In51": 2.224, "In12": 2.292, "In5": 2.386}, "bond_angles_degrees": [90.4, 91.5, 96.0, 117.3, 124.0, 132.1], "iao_charge": -0.81, "iao_charge_in_the_clean_stack": -0.82}, {"atom": "In12", "bonds_angstrom": {"O220": 2.074, "O61": 2.105, "O111": 2.137, "O107": 2.207, "O128": 2.292}, "iao_charge": 1.22, "iao_charge_in_the_clean_stack": 1.23}, {"atom": "O87", "bonds_angstrom": {"S251": 1.508, "In15": 2.259, "In47": 2.441}, "bond_angles_degrees": [95.7, 126.4, 137.8], "iao_charge": -0.73, "iao_charge_in_the_clean_stack": -0.82}, {"atom": "In17", "bonds_angstrom": {"O91": 2.028, "O203": 2.135, "O120": 2.164, "O102": 2.167, "O126": 2.258}, "iao_charge": 1.24, "iao_charge_in_the_clean_stack": 1.19}, {"atom": "O225", "bonds_angstrom": {"In21": 2.152, "In1": 2.217, "In20": 2.312, "In46": 2.371}, "bond_angles_degrees": [90.9, 92.4, 93.8, 99.5, 108.0, 155.3], "iao_charge": -0.83, "iao_charge_in_the_clean_stack": -0.82}, {"atom": "In20", "bonds_angstrom": {"O104": 2.108, "O97": 2.11, "O233": 2.147, "O70": 2.159, "O225": 2.312}, "iao_charge": 1.24, "iao_charge_in_the_clean_stack": 1.24}], "new_bonds_angstrom": {"In11–O83": 2.11, "In12–O128": 2.29, "In20–O225": 2.31, "In23–O78": 2.17, "In29–O107": 2.24, "In29–O174": 2.34, "In29–O197": 2.18, "In29–O201": 2.27, "In44–O111": 2.1, "In44–O117": 2.12, "O59–Hf141": 2.14, "O87–S251": 1.51, "O112–S251": 1.5, "Hf139–O250": 2.22}, "broken_bonds_angstrom": {"In11–O128": 3.18, "In12–O87": 3.42, "In17–O225": 3.11, "In20–O117": 3.46, "In23–O96": 3.07, "In23–O111": 3.25, "In29–O87": 3.34, "In29–O112": 4.12, "In32–O83": 2.99, "In39–O109": 3.09, "In44–O112": 3.39, "In44–O239": 3.89, "O113–Hf142": 3.55, "Hf141–O250": 3.31, "Hf147–O201": 2.96}, "largest_move_of_a_host_atom_angstrom": {"within 5 Å": 2.08, "beyond": 1.09}, "hirshfeld_spins": {"S251": 0.48, "O112": 0.17, "O87": 0.17}, "hyperfine_couplings_MHz": [{"atom": "S251", "isotope": "S-33", "isotropic": 21.4, "principal_values": [-42.6, -35.9, 142.6]}, {"atom": "O112", "isotope": "O-17", "isotropic": -21.7, "principal_values": [-85.1, 8.9, 11.1]}, {"atom": "O87", "isotope": "O-17", "isotropic": -17.4, "principal_values": [-78.2, 11.8, 14.2]}, {"atom": "In29", "isotope": "In-115", "isotropic": -50.6, "principal_values": [-55.8, -53.9, -42.2]}], "localised_orbitals": [{"eV": -0.43, "spin": "up", "filling": 1.0, "share_on_the_near_atoms": 0.87, "largest_shares": {"S251": 0.4, "O87": 0.15, "O112": 0.15}}, {"eV": 1.86, "spin": "down", "filling": 0.0, "share_on_the_near_atoms": 0.93, "largest_shares": {"S251": 0.45, "O112": 0.15, "O87": 0.15}}], "included_correction_for_periodic_images_eV": 1.29}, {"charge": "+4", "net_spin_moment_mu_B": 0, "atoms": [{"atom": "S251", "bonds_angstrom": {"O112": 1.556, "O87": 1.59, "In29": 2.827}, "bond_angles_degrees": [91.0, 108.1, 123.4], "iao_charge": 0.96}, {"atom": "In12", "bonds_angstrom": {"O220": 2.065, "O61": 2.069, "O111": 2.094, "O107": 2.1}, "bond_angles_degrees": [83.2, 90.6, 95.5, 105.2, 144.5, 155.6], "iao_charge": 1.2, "iao_charge_in_the_clean_stack": 1.23}, {"atom": "O87", "bonds_angstrom": {"S251": 1.59, "In15": 2.166, "In47": 2.289}, "bond_angles_degrees": [99.8, 125.0, 135.1], "iao_charge": -0.76, "iao_charge_in_the_clean_stack": -0.82}, {"atom": "In20", "bonds_angstrom": {"O97": 2.038, "O233": 2.064, "O104": 2.068, "O70": 2.103}, "bond_angles_degrees": [96.7, 102.2, 103.7, 108.1, 116.4, 130.5], "iao_charge": 1.25, "iao_charge_in_the_clean_stack": 1.24}, {"atom": "O117", "bonds_angstrom": {"In44": 2.184, "In39": 2.228, "In45": 2.25, "In23": 2.273}, "bond_angles_degrees": [90.6, 91.9, 115.1, 116.4, 116.7, 119.4], "iao_charge": -0.79, "iao_charge_in_the_clean_stack": -0.82}, {"atom": "In23", "bonds_angstrom": {"O109": 2.06, "O73": 2.075, "O127": 2.12, "O78": 2.196, "O117": 2.273}, "iao_charge": 1.24, "iao_charge_in_the_clean_stack": 1.23}, {"atom": "O96", "bonds_angstrom": {"In44": 2.075, "In15": 2.168, "In8": 2.204}, "bond_angles_degrees": [102.6, 109.4, 122.0], "iao_charge": -0.82, "iao_charge_in_the_clean_stack": -0.81}, {"atom": "O111", "bonds_angstrom": {"In12": 2.094, "In44": 2.123, "In51": 2.153}, "bond_angles_degrees": [106.7, 107.8, 134.3], "iao_charge": -0.81, "iao_charge_in_the_clean_stack": -0.82}], "new_bonds_angstrom": {"In11–O83": 2.2, "In23–O78": 2.2, "In29–O107": 2.23, "In29–O174": 2.49, "In29–O197": 2.29, "In29–O201": 2.26, "In29–S251": 2.83, "In44–O111": 2.12, "In44–O117": 2.18, "O59–Hf141": 2.17, "O87–S251": 1.59, "O112–S251": 1.56, "Hf139–O250": 2.19}, "broken_bonds_angstrom": {"In12–O87": 3.09, "In20–O117": 3.19, "In23–O96": 2.89, "In23–O111": 3.18, "In29–O87": 3.27, "In29–O112": 3.91, "In32–O83": 2.73, "In39–O109": 2.9, "In44–O112": 3.3, "In44–O239": 3.81, "O113–Hf142": 3.52, "Hf141–O250": 3.23, "Hf147–O201": 3.0}, "largest_move_of_a_host_atom_angstrom": {"within 5 Å": 1.9, "beyond": 1.0}, "localised_orbitals": [{"eV": 0.3, "spin": "both", "filling": 1.0, "share_on_the_near_atoms": 0.91, "largest_shares": {"S251": 0.41, "O112": 0.16, "O87": 0.13}}], "included_correction_for_periodic_images_eV": 0.82}, {"charge": "+3", "net_spin_moment_mu_B": 1, "atoms": [{"atom": "S251", "bonds_angstrom": {"O112": 1.593, "In29": 2.708}, "bond_angles_degrees": [100.9], "iao_charge": 0.49}, {"atom": "In1", "bonds_angstrom": {"O57": 2.077, "O90": 2.132, "O115": 2.158, "O70": 2.159, "O225": 2.27}, "iao_charge": 1.21, "iao_charge_in_the_clean_stack": 1.2}, {"atom": "O91", "bonds_angstrom": {"In17": 2.108, "In29": 2.235, "In18": 2.316, "Hf146": 2.357}, "bond_angles_degrees": [90.5, 93.8, 96.7, 100.6, 116.2, 158.1], "iao_charge": -0.83, "iao_charge_in_the_clean_stack": -0.82}, {"atom": "In15", "bonds_angstrom": {"O64": 2.087, "O127": 2.097, "O87": 2.147, "O96": 2.21, "O88": 2.212}, "iao_charge": 1.22, "iao_charge_in_the_clean_stack": 1.22}, {"atom": "O111", "bonds_angstrom": {"In44": 2.089, "In12": 2.096, "In51": 2.114}, "bond_angles_degrees": [107.5, 111.9, 139.5], "iao_charge": -0.81, "iao_charge_in_the_clean_stack": -0.82}, {"atom": "In20", "bonds_angstrom": {"O97": 2.02, "O233": 2.062, "O104": 2.082, "O70": 2.108}, "bond_angles_degrees": [97.7, 100.3, 102.8, 109.3, 119.3, 129.1], "iao_charge": 1.25, "iao_charge_in_the_clean_stack": 1.24}, {"atom": "O117", "bonds_angstrom": {"In44": 2.183, "In45": 2.214, "In23": 2.24, "In39": 2.291}, "bond_angles_degrees": [90.9, 91.8, 105.9, 114.3, 119.9, 122.4], "iao_charge": -0.8, "iao_charge_in_the_clean_stack": -0.82}, {"atom": "In23", "bonds_angstrom": {"O109": 2.087, "O127": 2.096, "O73": 2.102, "O78": 2.145, "O117": 2.24}, "iao_charge": 1.23, "iao_charge_in_the_clean_stack": 1.23}], "new_bonds_angstrom": {"In7–O239": 2.47, "In13–O174": 2.42, "In16–O184": 2.32, "In23–O78": 2.14, "In29–O91": 2.23, "In29–O116": 2.17, "In29–O201": 2.32, "In29–S251": 2.71, "In44–O111": 2.09, "In44–O117": 2.18, "O112–S251": 1.59, "Hf138–O227": 2.43, "Hf139–O250": 2.76, "Hf168–O244": 2.62}, "broken_bonds_angstrom": {"In1–O91": 2.73, "In15–O111": 2.7, "In20–O117": 2.97, "In23–O96": 3.06, "In23–O111": 3.14, "In29–O87": 3.57, "In29–O112": 3.39, "In44–O112": 3.18, "In44–O239": 4.08, "O129–Hf131": 3.0, "Hf138–O184": 2.89}, "largest_move_of_a_host_atom_angstrom": {"within 5 Å": 1.66, "beyond": 0.99}, "hirshfeld_spins": {"S251": 0.49, "O87": 0.23, "O112": 0.16}, "hyperfine_couplings_MHz": [{"atom": "S251", "isotope": "S-33", "isotropic": 114.2, "principal_values": [50.4, 58.0, 234.1]}, {"atom": "O87", "isotope": "O-17", "isotropic": -109.2, "principal_values": [-188.6, -69.9, -69.2]}, {"atom": "O112", "isotope": "O-17", "isotropic": -18.8, "principal_values": [-76.2, 8.7, 11.2]}, {"atom": "O89", "isotope": "O-17", "isotropic": -6.6, "principal_values": [-9.6, -5.1, -5.0]}], "localised_orbitals": [{"eV": -0.28, "spin": "up", "filling": 1.0, "share_on_the_near_atoms": 0.82, "largest_shares": {"S251": 0.38, "O112": 0.19}}, {"eV": -0.08, "spin": "down", "filling": 1.0, "share_on_the_near_atoms": 0.85, "largest_shares": {"S251": 0.41, "O112": 0.19}}, {"eV": 0.65, "spin": "up", "filling": 1.0, "share_on_the_near_atoms": 0.91, "largest_shares": {"S251": 0.45, "O87": 0.22, "O112": 0.16}}, {"eV": 2.98, "spin": "down", "filling": 0.0, "share_on_the_near_atoms": 0.81, "largest_shares": {"S251": 0.4, "O87": 0.17, "O112": 0.12}}], "included_correction_for_periodic_images_eV": 0.52}, {"charge": "+2", "net_spin_moment_mu_B": 0, "atoms": [{"atom": "S251", "bonds_angstrom": {"O112": 1.632, "In29": 2.518, "In18": 2.548}, "bond_angles_degrees": [103.0, 105.0, 111.0], "iao_charge": 0.29}, {"atom": "In8", "bonds_angstrom": {"O57": 2.108, "O79": 2.123, "O239": 2.155, "O115": 2.18, "O112": 2.212}, "iao_charge": 1.23, "iao_charge_in_the_clean_stack": 1.21}, {"atom": "O96", "bonds_angstrom": {"In23": 2.066, "In44": 2.07, "In15": 2.242}, "bond_angles_degrees": [95.1, 96.7, 104.1], "iao_charge": -0.82, "iao_charge_in_the_clean_stack": -0.81}, {"atom": "In18", "bonds_angstrom": {"O202": 2.088, "O60": 2.143, "O91": 2.177, "O116": 2.215, "O115": 2.243, "S251": 2.548}, "iao_charge": 1.08, "iao_charge_in_the_clean_stack": 1.2}, {"atom": "O112", "bonds_angstrom": {"S251": 1.632, "In8": 2.212, "In44": 2.268}, "bond_angles_degrees": [109.3, 112.2, 119.6], "iao_charge": -0.72, "iao_charge_in_the_clean_stack": -0.81}, {"atom": "In20", "bonds_angstrom": {"O97": 2.029, "O233": 2.06, "O104": 2.066, "O70": 2.106}, "bond_angles_degrees": [97.0, 99.6, 104.8, 108.6, 123.2, 125.9], "iao_charge": 1.25, "iao_charge_in_the_clean_stack": 1.24}, {"atom": "O117", "bonds_angstrom": {"In39": 2.143, "In45": 2.173, "In44": 2.186, "In23": 2.482}, "bond_angles_degrees": [81.4, 89.4, 114.1, 115.5, 118.3, 124.2], "iao_charge": -0.81, "iao_charge_in_the_clean_stack": -0.82}, {"atom": "In23", "bonds_angstrom": {"O109": 2.051, "O96": 2.066, "O78": 2.11, "O73": 2.149, "O127": 2.426, "O117": 2.482}, "iao_charge": 1.22, "iao_charge_in_the_clean_stack": 1.23}], "new_bonds_angstrom": {"In13–O174": 2.45, "In16–O184": 2.36, "In18–S251": 2.55, "In23–O78": 2.11, "In29–O107": 2.32, "In29–S251": 2.52, "In44–O111": 2.16, "In44–O117": 2.19, "In48–O122": 2.38, "In49–O127": 2.31, "O112–S251": 1.63, "Hf138–O227": 2.39, "Hf139–O250": 2.48, "Hf168–O244": 2.6}, "broken_bonds_angstrom": {"In8–O96": 3.09, "In18–O112": 3.48, "In20–O117": 3.04, "In23–O111": 3.1, "In29–O112": 3.34, "In39–O109": 2.98, "In44–O239": 3.7, "Hf138–O184": 2.99}, "largest_move_of_a_host_atom_angstrom": {"within 5 Å": 1.87, "beyond": 1.07}, "localised_orbitals": [{"eV": -0.26, "spin": "both", "filling": 1.0, "share_on_the_near_atoms": 0.72, "largest_shares": {"S251": 0.26, "O112": 0.13, "O202": 0.07, "O87": 0.05}}, {"eV": 0.16, "spin": "both", "filling": 1.0, "share_on_the_near_atoms": 0.89, "largest_shares": {"S251": 0.43, "O112": 0.2}}], "included_correction_for_periodic_images_eV": 0.2}, {"charge": "+1", "net_spin_moment_mu_B": 1, "atoms": [{"atom": "S251", "bonds_angstrom": {"In12": 2.437, "In21": 2.521, "In3": 2.716}, "bond_angles_degrees": [84.1, 108.4, 113.1], "iao_charge": -0.2}, {"atom": "O111", "bonds_angstrom": {"In51": 2.164, "In12": 2.219, "In23": 2.383}, "bond_angles_degrees": [86.2, 109.3, 162.4], "iao_charge": -0.69, "iao_charge_in_the_clean_stack": -0.82}, {"atom": "In8", "bonds_angstrom": {"O57": 2.025, "O79": 2.098, "O115": 2.194, "O96": 2.281, "O239": 2.299}, "iao_charge": 1.21, "iao_charge_in_the_clean_stack": 1.21}, {"atom": "O112", "bonds_angstrom": {"In44": 2.042, "In18": 2.095, "In29": 2.141}, "bond_angles_degrees": [91.5, 122.3, 140.3], "iao_charge": -0.81, "iao_charge_in_the_clean_stack": -0.81}, {"atom": "In12", "bonds_angstrom": {"O107": 2.049, "O61": 2.069, "O87": 2.1, "O111": 2.219, "S251": 2.437}, "iao_charge": 1.07, "iao_charge_in_the_clean_stack": 1.23}, {"atom": "O220", "bonds_angstrom": {"In21": 2.108, "In17": 2.109, "In3": 2.23, "Hf156": 2.382}, "bond_angles_degrees": [90.2, 97.8, 100.5, 104.5, 108.0, 143.8], "iao_charge": -0.82, "iao_charge_in_the_clean_stack": -0.84}, {"atom": "In13", "bonds_angstrom": {"O185": 2.066, "O60": 2.092, "O56": 2.106, "O84": 2.109, "O174": 2.305}, "iao_charge": 1.19, "iao_charge_in_the_clean_stack": 1.19}, {"atom": "O90", "bonds_angstrom": {"In1": 2.114, "In38": 2.201, "Hf146": 2.224}, "bond_angles_degrees": [98.2, 107.4, 107.5], "iao_charge": -0.81, "iao_charge_in_the_clean_stack": -0.81}], "new_bonds_angstrom": {"In2–O216": 2.45, "In3–S251": 2.72, "In12–S251": 2.44, "In13–O174": 2.31, "In17–O220": 2.11, "In21–S251": 2.52, "In29–O91": 2.26, "In29–O116": 2.45, "Hf156–O220": 2.38}, "broken_bonds_angstrom": {"In8–O112": 2.68, "In12–O220": 4.58, "In13–O90": 2.63, "In21–O113": 2.78, "In24–O61": 2.91}, "largest_move_of_a_host_atom_angstrom": {"within 5 Å": 2.49, "beyond": 0.82}, "hirshfeld_spins": {"O111": 0.43, "S251": 0.35}, "hyperfine_couplings_MHz": [{"atom": "O111", "isotope": "O-17", "isotropic": -83.7, "principal_values": [-230.7, -10.8, -9.7]}, {"atom": "S251", "isotope": "S-33", "isotropic": 72.0, "principal_values": [31.9, 32.7, 151.4]}, {"atom": "In21", "isotope": "In-115", "isotropic": -61.8, "principal_values": [-67.3, -65.7, -52.3]}, {"atom": "O220", "isotope": "O-17", "isotropic": -16.9, "principal_values": [-40.0, -5.3, -5.2]}], "localised_orbitals": [{"eV": 0.05, "spin": "up", "filling": 1.0, "share_on_the_near_atoms": 0.71, "largest_shares": {"S251": 0.32, "O220": 0.16, "O111": 0.12, "O203": 0.12}}, {"eV": 2.04, "spin": "down", "filling": 0.0, "share_on_the_near_atoms": 0.81, "largest_shares": {"O111": 0.33, "S251": 0.31, "O220": 0.06, "O127": 0.05}}], "included_correction_for_periodic_images_eV": 0.05}, {"charge": "0", "net_spin_moment_mu_B": 0, "atoms": [{"atom": "S251", "bonds_angstrom": {"In21": 2.46, "In12": 2.463, "In3": 2.544}, "bond_angles_degrees": [86.4, 106.5, 114.9], "iao_charge": -0.35}, {"atom": "In8", "bonds_angstrom": {"O57": 2.017, "O79": 2.123, "O115": 2.195, "O96": 2.236, "O239": 2.328}, "iao_charge": 1.21, "iao_charge_in_the_clean_stack": 1.21}, {"atom": "O112", "bonds_angstrom": {"In44": 2.055, "In18": 2.1, "In29": 2.141}, "bond_angles_degrees": [92.3, 124.3, 138.3], "iao_charge": -0.81, "iao_charge_in_the_clean_stack": -0.81}, {"atom": "In12", "bonds_angstrom": {"O107": 2.082, "O61": 2.101, "O111": 2.141, "O87": 2.145, "S251": 2.463}, "iao_charge": 1.06, "iao_charge_in_the_clean_stack": 1.23}, {"atom": "O220", "bonds_angstrom": {"In17": 2.084, "In21": 2.134, "Hf156": 2.233, "In3": 2.308}, "bond_angles_degrees": [94.4, 98.3, 100.1, 100.8, 106.9, 146.3], "iao_charge": -0.83, "iao_charge_in_the_clean_stack": -0.84}, {"atom": "In21", "bonds_angstrom": {"O89": 2.095, "O225": 2.118, "O220": 2.134, "O104": 2.222, "S251": 2.46}, "iao_charge": 1.05, "iao_charge_in_the_clean_stack": 1.2}, {"atom": "O113", "bonds_angstrom": {"Hf142": 2.061, "Hf139": 2.072, "Hf156": 2.275}, "bond_angles_degrees": [96.9, 100.7, 140.6], "iao_charge": -0.76, "iao_charge_in_the_clean_stack": -0.81}, {"atom": "In24", "bonds_angstrom": {"O107": 2.047, "O202": 2.083, "O68": 2.167, "O84": 2.19, "O174": 2.23}, "iao_charge": 1.21, "iao_charge_in_the_clean_stack": 1.22}], "new_bonds_angstrom": {"In3–S251": 2.54, "In12–S251": 2.46, "In13–O174": 2.32, "In17–O220": 2.08, "In21–S251": 2.46, "In29–O91": 2.33, "Hf156–O220": 2.23}, "broken_bonds_angstrom": {"In8–O112": 2.65, "In12–O220": 4.67, "In21–O113": 2.73, "In24–O61": 2.79}, "largest_move_of_a_host_atom_angstrom": {"within 5 Å": 2.65, "beyond": 0.71}, "localised_orbitals": [{"eV": 0.13, "spin": "both", "filling": 1.0, "share_on_the_near_atoms": 0.67, "largest_shares": {"S251": 0.22, "O226": 0.17, "O111": 0.13, "O107": 0.07}}, {"eV": 0.42, "spin": "both", "filling": 1.0, "share_on_the_near_atoms": 0.75, "largest_shares": {"S251": 0.36, "O220": 0.15, "O203": 0.09, "O111": 0.09}}], "included_correction_for_periodic_images_eV": 0.0}], "higher_forms_with_the_passivant": {"charge +6": {"HSE06": [{"eV_higher": 0.12, "net_spin_moment_mu_B": 0, "new_bonds_angstrom": {"In11–O83": 2.22, "In23–O78": 2.16, "In29–O107": 2.29, "In29–O174": 2.16, "In29–O197": 2.08, "In29–O201": 2.27, "In44–O111": 2.11, "In44–O117": 2.14, "O59–Hf141": 2.12, "O87–S251": 1.56, "O112–S251": 1.52, "Hf149–O219": 2.37, "O250–S251": 1.53}, "broken_bonds_angstrom": {"In3–O185": 2.8, "In7–O88": 2.66, "In20–O117": 3.08, "In23–O96": 3.04, "In23–O111": 3.19, "In29–O87": 3.34, "In29–O112": 4.31, "In39–O109": 2.73, "In44–O112": 3.1, "In44–O239": 4.0, "In47–O87": 2.92, "Hf141–O250": 4.38, "Hf142–O250": 3.01, "Hf147–O201": 3.04, "Hf149–O224": 2.97, "Hf166–O197": 3.4}}]}, "charge +4": {"r²SCAN": [{"eV_higher": 0.13, "net_spin_moment_mu_B": 0, "new_bonds_angstrom": {"In13–O174": 2.43, "In16–O184": 2.31, "In23–O78": 2.14, "In29–O91": 2.25, "In29–O106": 2.42, "In29–O116": 2.2, "In29–O201": 2.33, "In29–S251": 2.76, "In44–O111": 2.12, "In44–O117": 2.16, "O87–S251": 1.6, "O112–S251": 1.59, "Hf138–O227": 2.44}, "broken_bonds_angstrom": {"In1–O91": 2.61, "In12–O87": 3.09, "In20–O117": 2.97, "In23–O96": 2.98, "In23–O111": 3.26, "In29–O87": 3.43, "In29–O112": 3.36, "In44–O112": 3.12, "In44–O239": 3.93, "Hf138–O184": 2.89}}, {"eV_higher": 0.26, "net_spin_moment_mu_B": 0, "new_bonds_angstrom": {"In13–O174": 2.29, "In16–O184": 2.28, "In23–O78": 2.25, "In29–O91": 2.27, "In29–O106": 2.34, "In29–O116": 2.21, "In29–O201": 2.37, "In29–S251": 2.71, "In44–O117": 2.27, "O87–S251": 1.6, "O112–S251": 1.6, "Hf138–O227": 2.47}, "broken_bonds_angstrom": {"In1–O91": 2.57, "In12–O87": 3.05, "In13–O90": 2.56, "In20–O117": 2.85, "In23–O96": 2.62, "In23–O111": 3.08, "In29–O87": 3.4, "In29–O112": 3.45, "In44–O112": 2.53, "Hf138–O184": 2.88}}, {"eV_higher": 0.32, "net_spin_moment_mu_B": 0, "new_bonds_angstrom": {"In16–O184": 2.35, "In23–O78": 2.27, "In29–O107": 2.24, "In29–O174": 2.45, "In29–O197": 2.28, "In29–O201": 2.23, "In29–S251": 2.74, "In44–O117": 2.27, "O59–Hf141": 2.18, "O87–S251": 1.6, "O112–S251": 1.59, "Hf138–O227": 2.61, "Hf139–O250": 2.18}, "broken_bonds_angstrom": {"In8–O112": 2.65, "In12–O87": 3.15, "In20–O117": 2.9, "In23–O96": 2.58, "In23–O111": 3.05, "In29–O87": 3.31, "In29–O112": 4.01, "In44–O112": 2.6, "O113–Hf142": 3.48, "Hf141–O250": 3.27, "Hf147–O201": 3.0}}, {"eV_higher": 0.45, "net_spin_moment_mu_B": 0, "new_bonds_angstrom": {"In7–O239": 2.38, "In11–O83": 2.22, "In20–O225": 2.3, "In23–O78": 2.15, "In29–O107": 2.21, "In29–O197": 2.33, "In29–O201": 2.21, "In29–S251": 2.64, "In38–O225": 2.34, "In44–O111": 2.1, "In44–O117": 2.13, "In46–O88": 2.44, "In48–O122": 2.35, "In50–O64": 2.32, "O59–Hf141": 2.16, "O87–S251": 1.61, "O112–S251": 1.59, "Hf139–O250": 2.19}, "broken_bonds_angstrom": {"In7–O88": 3.52, "In17–O225": 3.19, "In20–O117": 3.48, "In23–O96": 2.86, "In23–O111": 3.09, "In29–O87": 3.19, "In29–O112": 3.8, "In32–O83": 2.76, "In33–O184": 2.78, "In39–O109": 3.02, "In44–O112": 3.29, "In44–O239": 4.1, "In46–O225": 3.25, "In47–O87": 2.98, "In51–O127": 2.82, "O113–Hf142": 3.62, "Hf141–O250": 3.31, "Hf147–O201": 3.07, "Hf168–O244": 3.12}}, {"eV_higher": 0.82, "net_spin_moment_mu_B": 0, "new_bonds_angstrom": {"In2–O216": 2.36, "In8–S251": 2.73, "In23–O78": 2.21, "In29–O107": 2.22, "In29–O174": 2.4, "In29–O197": 2.31, "In29–O201": 2.27, "In44–O111": 2.16, "In44–O117": 2.15, "In44–S251": 2.8, "In48–O122": 2.37, "In49–O127": 2.3, "O59–Hf141": 2.17, "O87–S251": 1.64, "O112–S251": 1.54, "Hf139–O250": 2.2}, "broken_bonds_angstrom": {"In2–O79": 2.98, "In8–O96": 3.08, "In8–O112": 3.35, "In20–O117": 3.05, "In23–O111": 3.1, "In23–O117": 2.55, "In29–O87": 3.28, "In29–O112": 3.01, "In32–O83": 2.88, "In39–O109": 3.16, "In44–O112": 4.09, "In44–O239": 3.97, "In47–O87": 2.61, "O113–Hf142": 3.48, "Hf141–O250": 3.21, "Hf147–O201": 2.94}}, {"eV_higher": 1.26, "net_spin_moment_mu_B": 0, "new_bonds_angstrom": {"In2–O216": 2.32, "In8–O64": 2.25, "In13–O174": 2.46, "In17–O57": 2.48, "In20–O66": 2.29, "In21–O120": 2.15, "In21–S251": 2.53, "In38–O225": 2.22, "In46–O88": 2.23, "In48–O122": 2.35, "O89–S251": 1.61, "O113–S251": 1.6}, "broken_bonds_angstrom": {"In2–O79": 2.98, "In7–O88": 3.39, "In8–O112": 2.58, "In8–O239": 3.01, "In21–O89": 3.42, "In21–O113": 3.32, "In46–O225": 3.64, "In47–O120": 2.95, "O113–Hf142": 2.89}}, {"eV_higher": 1.74, "net_spin_moment_mu_B": 0, "new_bonds_angstrom": {"In11–O83": 2.23, "In13–O174": 2.38, "In16–O184": 2.32, "In21–S251": 2.62, "In23–O78": 2.19, "In29–O107": 2.29, "In38–O126": 2.19, "In44–O117": 2.27, "In44–O233": 2.26, "O89–S251": 1.63, "O112–S251": 1.59, "Hf138–O227": 2.41, "Hf139–O250": 2.48}, "broken_bonds_angstrom": {"In2–O79": 2.77, "In8–O112": 3.41, "In17–O126": 2.74, "In20–O117": 3.17, "In21–O89": 2.96, "In23–O96": 2.96, "In23–O111": 2.92, "In32–O83": 2.68, "In44–O112": 3.65, "In52–O233": 2.8, "O113–Hf142": 3.19, "O129–Hf131": 3.07, "Hf138–O184": 2.97}}, {"eV_higher": 1.89, "net_spin_moment_mu_B": 0, "new_bonds_angstrom": {"In20–O66": 2.27, "In21–O97": 2.16, "In21–O120": 2.25, "In21–S251": 2.6, "In29–O91": 2.38, "In30–O233": 2.3, "In38–O225": 2.24, "In41–O74": 2.46, "In44–O89": 2.46, "In44–O173": 2.27, "In46–O88": 2.23, "In48–O122": 2.27, "In50–O64": 2.41, "O89–S251": 1.67, "O113–S251": 1.62}, "broken_bonds_angstrom": {"In7–O88": 3.19, "In19–O125": 2.62, "In21–O89": 3.53, "In21–O113": 3.71, "In28–O122": 2.58, "In44–O96": 3.45, "In45–O233": 3.11, "In46–O225": 3.65, "In47–O120": 2.87, "In48–O97": 3.01}}]}, "charge +3": {"r²SCAN": [{"eV_higher": 0.22, "net_spin_moment_mu_B": 1, "new_bonds_angstrom": {"In16–O184": 2.3, "In23–O78": 2.18, "In29–O107": 2.15, "In29–O174": 2.38, "In29–S251": 2.76, "In44–O111": 2.14, "In44–O117": 2.2, "In44–S251": 2.76, "O112–S251": 1.57, "Hf138–O227": 2.44, "Hf139–O250": 2.41}, "broken_bonds_angstrom": {"In20–O117": 2.97, "In23–O96": 2.77, "In23–O111": 3.02, "In29–O112": 3.63, "In44–O112": 3.31, "In44–O239": 3.7, "O113–Hf142": 2.92, "Hf138–O184": 2.95}}, {"eV_higher": 0.42, "net_spin_moment_mu_B": 1, "new_bonds_angstrom": {"In16–O184": 2.28, "In23–O78": 2.24, "In29–O107": 2.15, "In29–O174": 2.32, "In44–O117": 2.21, "In44–S251": 2.66, "O112–S251": 1.58, "Hf138–O227": 2.44, "Hf139–O250": 2.51}, "broken_bonds_angstrom": {"In20–O117": 2.96, "In23–O111": 2.9, "In29–O112": 3.58, "In44–O112": 3.1, "Hf138–O184": 2.95}}, {"eV_higher": 0.49, "net_spin_moment_mu_B": 1, "new_bonds_angstrom": {"In16–O184": 2.33, "In18–S251": 2.56, "In23–O78": 2.12, "In29–O107": 2.2, "In29–S251": 2.7, "In44–O111": 2.14, "In44–O117": 2.15, "In49–O127": 2.38, "O112–S251": 1.56, "Hf138–O227": 2.41, "Hf139–O250": 2.46}, "broken_bonds_angstrom": {"In8–O96": 2.99, "In18–O112": 3.43, "In20–O117": 2.95, "In23–O111": 3.1, "In23–O117": 2.55, "In29–O112": 3.46, "In39–O109": 2.88, "In44–O239": 3.76, "O113–Hf142": 2.97, "O129–Hf131": 2.94, "Hf138–O184": 3.0}}, {"eV_higher": 0.6, "net_spin_moment_mu_B": 1, "new_bonds_angstrom": {"In2–O216": 2.32, "In8–O64": 2.25, "In13–O174": 2.47, "In20–O66": 2.28, "In21–O120": 2.15, "In21–S251": 2.54, "In38–O225": 2.2, "In44–S251": 2.75, "In46–O88": 2.25, "In48–O122": 2.34, "O89–S251": 1.63}, "broken_bonds_angstrom": {"In2–O79": 2.99, "In7–O88": 3.35, "In8–O239": 3.01, "In21–O89": 3.43, "In21–O113": 3.63, "In46–O225": 3.66, "In47–O120": 2.99}}]}, "charge +2": {"HSE06": [{"eV_higher": 0.24, "net_spin_moment_mu_B": 0, "new_bonds_angstrom": {"In2–O96": 2.35, "In13–O174": 2.38, "In16–O184": 2.33, "In18–S251": 2.56, "In23–O78": 2.25, "In29–O107": 2.31, "In29–S251": 2.53, "In44–O117": 2.36, "In44–O233": 2.44, "In48–O122": 2.31, "O112–S251": 1.65, "Hf138–O227": 2.4, "Hf139–O250": 2.51, "Hf168–O244": 2.61}, "broken_bonds_angstrom": {"In2–O122": 2.66, "In8–O96": 2.69, "In15–O96": 2.9, "In18–O112": 3.49, "In20–O117": 3.05, "In23–O111": 2.98, "In29–O112": 3.4, "In46–O225": 2.84, "In52–O233": 2.63, "Hf138–O184": 2.96}}], "r²SCAN": [{"eV_higher": 0.16, "net_spin_moment_mu_B": 0, "new_bonds_angstrom": {"In2–O96": 2.41, "In13–O174": 2.41, "In15–O112": 2.48, "In16–O184": 2.31, "In18–S251": 2.57, "In23–O78": 2.25, "In29–O107": 2.29, "In29–S251": 2.54, "In44–O117": 2.27, "In48–O122": 2.38, "O112–S251": 1.67, "Hf138–O227": 2.41, "Hf139–O250": 2.47}, "broken_bonds_angstrom": {"In2–O122": 2.57, "In15–O96": 2.88, "In18–O112": 3.48, "In20–O117": 2.94, "In23–O111": 2.97, "In29–O112": 3.41, "In46–O225": 2.78, "Hf138–O184": 2.96}}, {"eV_higher": 0.27, "net_spin_moment_mu_B": 0, "new_bonds_angstrom": {"In2–O216": 2.32, "In8–O64": 2.22, "In13–O174": 2.47, "In17–O57": 2.48, "In20–O66": 2.3, "In21–O120": 2.17, "In21–S251": 2.52, "In29–O116": 2.32, "In38–O225": 2.18, "In44–S251": 2.51, "In46–O88": 2.28, "In48–O122": 2.31, "O89–S251": 1.65}, "broken_bonds_angstrom": {"In2–O79": 3.02, "In7–O88": 3.35, "In8–O239": 3.09, "In21–O89": 3.38, "In21–O113": 3.59, "In46–O225": 3.68, "In47–O120": 3.13, "O129–Hf147": 3.04}}, {"eV_higher": 0.31, "net_spin_moment_mu_B": 0, "new_bonds_angstrom": {"In16–O184": 2.29, "In21–S251": 2.77, "In23–O78": 2.2, "In29–O107": 2.22, "In29–S251": 2.52, "In44–O111": 2.16, "In44–O117": 2.21, "In44–S251": 2.63, "O112–S251": 1.64, "Hf138–O227": 2.46, "Hf139–O250": 2.43}, "broken_bonds_angstrom": {"In20–O117": 2.97, "In23–O96": 2.56, "In23–O111": 2.96, "In29–O112": 3.09, "In44–O112": 3.31, "In44–O239": 3.54, "Hf138–O184": 2.94}}, {"eV_higher": 0.48, "net_spin_moment_mu_B": 0, "new_bonds_angstrom": {"In7–O239": 2.34, "In11–O83": 2.25, "In16–O184": 2.28, "In21–S251": 2.85, "In23–O78": 2.16, "In29–O91": 2.18, "In29–O116": 2.31, "In29–S251": 2.54, "In44–O111": 2.08, "In44–O117": 2.21, "In44–S251": 2.75, "In51–O61": 2.34, "O112–S251": 1.65, "Hf138–O227": 2.42}, "broken_bonds_angstrom": {"In18–O91": 2.64, "In20–O117": 3.0, "In23–O96": 3.06, "In23–O111": 3.05, "In24–O61": 3.2, "In29–O87": 3.01, "In29–O112": 3.28, "In44–O112": 3.0, "In44–O239": 4.03, "In51–O83": 2.92, "Hf138–O184": 2.91}}, {"eV_higher": 0.58, "net_spin_moment_mu_B": 0, "new_bonds_angstrom": {"In2–O216": 2.42, "In12–S251": 2.49, "In13–O174": 2.27, "In29–O91": 2.18, "In29–O116": 2.17, "In29–S251": 2.6, "In44–S251": 2.69, "O87–S251": 1.67}, "broken_bonds_angstrom": {"In1–O91": 2.57, "In12–O87": 3.15, "In13–O90": 2.77, "In29–O87": 2.93}}, {"eV_higher": 0.65, "net_spin_moment_mu_B": 0, "new_bonds_angstrom": {"In2–O216": 2.4, "In3–S251": 2.88, "In12–S251": 2.4, "In17–O220": 2.15, "In21–S251": 2.64, "In29–O91": 2.22, "In29–O116": 2.36, "In48–O122": 2.39, "In50–O64": 2.45, "O111–S251": 1.62, "Hf156–O220": 2.56}, "broken_bonds_angstrom": {"In8–O112": 2.58, "In12–O111": 2.93, "In12–O220": 4.35, "In15–O111": 3.67, "In18–O91": 2.62, "In21–O113": 2.92, "In24–O61": 3.23, "In50–O74": 2.52}}, {"eV_higher": 1.51, "net_spin_moment_mu_B": 0, "new_bonds_angstrom": {"In12–S251": 2.56, "In21–S251": 2.61, "In29–O91": 2.47, "In44–O89": 2.13, "In44–O173": 2.49, "In48–O122": 2.37, "In50–O64": 2.46, "O113–S251": 1.7}, "broken_bonds_angstrom": {"In21–O89": 3.69, "In21–O113": 3.4, "In24–O61": 2.81, "In44–O96": 3.75, "In46–O225": 3.13}}]}, "charge +1": {"r²SCAN": [{"eV_higher": 0.5, "net_spin_moment_mu_B": 1, "new_bonds_angstrom": {"In12–S251": 2.46, "In13–O174": 2.25, "In21–S251": 2.59, "In29–O91": 2.24, "In29–O116": 2.3, "In29–S251": 2.58, "In44–S251": 2.55}, "broken_bonds_angstrom": {"In12–O87": 3.21, "In13–O90": 2.85, "In18–O91": 2.58}}, {"eV_higher": 0.63, "net_spin_moment_mu_B": 1, "new_bonds_angstrom": {"In12–S251": 2.65, "In13–O174": 2.32, "In16–O184": 2.29, "In20–O66": 2.3, "In21–S251": 2.45, "In23–O78": 2.33, "In29–S251": 2.52, "In44–O117": 2.25, "In44–S251": 2.49, "Hf138–O227": 2.49}, "broken_bonds_angstrom": {"In20–O117": 2.97, "In23–O111": 2.85, "In44–O112": 3.31, "Hf138–O184": 2.88}}, {"eV_higher": 0.99, "net_spin_moment_mu_B": 1, "new_bonds_angstrom": {"In12–S251": 2.71, "In21–S251": 2.79, "In29–O91": 2.27, "In29–S251": 2.45, "In51–O61": 2.32, "Hf139–S251": 2.79, "Hf142–S251": 2.63, "Hf144–O250": 2.31}, "broken_bonds_angstrom": {"In24–O61": 3.21, "In51–O83": 2.88, "O113–Hf142": 3.28, "Hf142–O250": 3.38, "Hf166–O197": 3.05}}, {"eV_higher": 1.15, "net_spin_moment_mu_B": 1, "new_bonds_angstrom": {"In12–S251": 2.48, "In21–S251": 2.54, "In29–O91": 2.42, "In29–O116": 2.45, "In29–S251": 2.87, "In44–O89": 2.14, "In44–S251": 2.68, "In48–O122": 2.36}, "broken_bonds_angstrom": {"In21–O89": 3.6, "In21–O113": 3.57, "In24–O61": 2.92, "In44–O96": 3.73, "In46–O225": 3.05}}]}, "charge 0": {"r²SCAN": [{"eV_higher": 0.26, "net_spin_moment_mu_B": 0, "new_bonds_angstrom": {"In2–O216": 2.37, "In5–O104": 2.36, "In12–S251": 2.56, "In21–S251": 2.37, "In30–O220": 2.17, "In44–S251": 2.49, "Hf139–O250": 2.39}, "broken_bonds_angstrom": {"In2–O79": 2.91, "In8–O112": 2.68, "In17–O126": 2.75, "In20–O117": 2.82, "In21–O220": 4.79, "In24–O174": 2.91, "In51–O127": 2.81, "O129–Hf147": 2.86}}, {"eV_higher": 0.38, "net_spin_moment_mu_B": 0, "new_bonds_angstrom": {"In2–O216": 2.36, "In12–S251": 2.5, "In21–S251": 2.37, "In30–O220": 2.19, "In44–S251": 2.45, "Hf138–O227": 2.62, "Hf139–O250": 2.28}, "broken_bonds_angstrom": {"In2–O79": 2.95, "In17–O126": 2.84, "In20–O117": 2.71, "In21–O220": 4.84, "In24–O174": 2.9, "O129–Hf147": 2.99, "Hf166–O197": 2.91}}, {"eV_higher": 0.85, "net_spin_moment_mu_B": 0, "new_bonds_angstrom": {"In12–S251": 2.44, "In13–O174": 2.3, "In21–S251": 2.44, "In29–O91": 2.26, "In29–O116": 2.44, "In29–S251": 2.56, "In44–S251": 2.52, "In51–O61": 2.48, "Hf142–S251": 2.99}, "broken_bonds_angstrom": {"In12–O87": 3.18, "In13–O90": 2.76, "In18–O91": 2.65, "In21–O113": 2.79, "In24–O61": 3.11, "In51–O83": 2.75}}, {"eV_higher": 1.62, "net_spin_moment_mu_B": 0, "new_bonds_angstrom": {"In12–S251": 2.43, "In21–S251": 2.47, "In29–O116": 2.41, "In29–S251": 2.75, "In44–O89": 2.2, "In44–S251": 2.49, "In48–O122": 2.37, "Hf142–S251": 2.86}, "broken_bonds_angstrom": {"In21–O89": 3.45, "In21–O113": 3.56, "In24–O61": 2.92, "In44–O96": 3.59, "In46–O225": 3.03, "O129–Hf147": 2.88}}]}}, "run_times": ["r²SCAN relaxation in our DFT code, 44 runs (249 to 250 atoms): 114 to 2,792 s each on 16 vCPUs (AMD EPYC, AMD EPYC 9755, Intel Xeon, Intel Xeon 6975P-C, Intel Xeon Platinum 8259CL).", "search of the defect's forms with the learned potential PET-MAD, 5 runs (249 to 250 atoms): 270 to 437 s each on 16 vCPUs (AMD EPYC, Intel Xeon).", "r²SCAN single point with a search for lower states in our DFT code, 3 runs (249 to 250 atoms): 163 to 660 s each on 32 vCPUs (AMD EPYC, Intel Xeon).", "r²SCAN rough single points on the proposed forms in our DFT code, 13 runs (249 to 250 atoms): 37 to 359 s each on 16 vCPUs (AMD EPYC, AMD EPYC 9R45, Intel Xeon, Intel Xeon 6975P-C).", "relaxations with a learned potential, and not DFT, 21 runs (249 to 250 atoms): 9 to 27 s each on one shared H100.", "HSE06 relaxation in our DFT code (250 atoms): 29 s on one H200.", "HSE06 single point with a search for lower states in our DFT code (250 atoms): 55 s on one H200.", "HSE06 relaxation in our DFT code, 3 runs (249 atoms): 514 to 1,326 s each on 32 vCPUs (AMD EPYC, AMD EPYC 9755, Intel Xeon).", "HSE06 single point with a search for lower states in our DFT code (249 atoms): 2,757 s on 32 vCPUs (Intel Xeon).", "r²SCAN relaxation in our DFT code, 56 runs (250 atoms): 13 to 45 s each on one H100.", "r²SCAN single point with a search for lower states in our DFT code, 11 runs (250 atoms): 18 to 23 s each on one H100.", "HSE06 relaxation in our DFT code, 10 runs (250 atoms): 23 to 56 s each on one H100.", "HSE06 single point with a search for lower states in our DFT code, 7 runs (250 atoms): 60 to 68 s each on one H100.", "HISS single point with a search for lower states in our DFT code (249 atoms): 2,146 s on 32 vCPUs (Intel Xeon).", "HISS single point with a search for lower states in our DFT code (250 atoms): 83 s on one H200.", "TASK single point with a search for lower states in our DFT code, 2 runs (249 to 250 atoms): 154 to 523 s each on 32 vCPUs (AMD EPYC, AMD EPYC 9755).", "HISS single point with a search for lower states in our DFT code, 7 runs (250 atoms): 73 to 97 s each on one H100.", "TASK single point with a search for lower states in our DFT code, 7 runs (250 atoms): 18 to 27 s each on one H100."]}